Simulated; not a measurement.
{"formula": "Ti4CoZn3", "space_group": "P4/mmm", "property": "relaxed structure and formation energy", "method": {"name": "r²SCAN", "program": "dft", "known_error": "On magnetic metals in our tests, it missed measured formation enthalpies by 0.08 eV per atom and volumes by 2% on average. Its competing phases and elements may have used any of our builds. Put on one zero, their energies agreed within 0.13 meV per atom in nine of ten, but about one magnetic run in fifty ended in another state."}, "notes": ["A learned potential took the relaxation's first steps, and DFT finished it. No distortion of lower symmetry was looked for, except any that an order of spins or orbitals brings, so the crystal may be unstable against one.", "The hull is built from a list of measured and predicted phases of these elements, in the same method. Most of those were relaxed by a learned potential and then loosely by DFT, which in a few left the potential's cell as it was.", "In our tests the cohesive energies of 22 transition metals missed by 0.4 eV per atom on average, and a compound carries its elements' errors in proportion.", "The states at the Fermi level are averaged over about 0.1 eV.", "A label such as Ti1 counts that element's sites, in the structure's order.", "The formation energy is relative to ω-Ti (lower in r²SCAN than its usual form), ferromagnetic fcc Co (lower in r²SCAN than its usual form) and hcp Zn.", "Our list of phases has no other structure of this formula, so none was compared.", "r²SCAN puts the magnetic metals Cr, Fe and Co too low in energy beside many of their compounds, so one that has been made can seem unstable, most of all where that element is among its competing phases. In our tests, the formation energies of CoSb, Co₂P, Zr₂Co, HfCo₂, FeGe, FeSi and Cr₃Si lay about 0.1 to 0.2 eV per atom above measured ones, but those of Pt's alloys with Cr or Fe (CrPt₃, FePt, FePt₃ and Fe₃Pt) lay about as far below.", "r²SCAN can give a metal moments that are too large, or that the real one lacks, and can choose the wrong order."], "structure": {"cell": {"a": 3.014, "c": 13.155}, "sites": [["Ti", "2g", 0, 0, 0.1111], ["Ti", "2g", 0, 0, 0.3686], ["Co", "1c", 0.5, 0.5, 0], ["Zn", "1d", 0.5, 0.5, 0.5], ["Zn", "2h", 0.5, 0.5, 0.2382]], "relaxed_in": "r²SCAN", "before_relaxation": {"source": "a calculated one from the Alexandria database", "space_group": "P4/mmm", "cell": {"a": 3.052, "c": 12.814}, "sites": [["Ti", "2g", 0, 0, 0.1117], ["Ti", "2g", 0, 0, 0.3702], ["Co", "1c", 0.5, 0.5, 0], ["Zn", "1d", 0.5, 0.5, 0.5], ["Zn", "2h", 0.5, 0.5, 0.2415]]}}, "values": {"formation_energy_eV_per_atom": -0.27, "energy_above_hull_meV_per_atom": 29, "cohesive_energy_eV_per_atom": 3.76, "band_gap_eV": 0.0, "states_at_fermi_level_per_eV_per_atom": 0.45, "unenhanced_sommerfeld_coefficient_mJ_per_K2_per_mol_of_atoms": 1.07, "density_g_per_cm3": 6.21, "volume_Å3_per_atom": 14.93, "magnetic_order": "antiferromagnetic", "kind_of_order_is_decided_in_this_method": true, "net_moment_μB_per_formula_unit": 0.0, "dimensions_of_bonding": 3, "is_polar": false, "nearest_neighbours_Å": {"Ti–Co": 2.58, "Ti–Zn": 2.71}, "neighbours": {"Ti1": "4 Co at 2.58 Å, 4 Zn at 2.71 Å and 6 Ti (1 at 2.92, 4 at 3.01 and 1 at 3.39 Å)", "Ti2": "8 Zn at 2.74 Å and 6 Ti (4 at 3.01, 1 at 3.39 and 1 at 3.46 Å)", "Co": "8 Ti at 2.58 Å and 4 Co at 3.01 Å", "Zn1": "8 Ti at 2.74 Å and 4 Zn at 3.01 Å", "Zn2": "8 Ti (4 at 2.71 and 4 at 2.74 Å) and 4 Zn at 3.01 Å"}, "shortest_distances_of_other_pairs_Å": {"Co–Zn": 3.13}, "lowest_mixture_of_other_formulas": [{"formula": "TiZn", "space_group": "P4/mmm", "share_of_atoms": 0.75, "formation_energy_eV_per_atom": -0.263, "structure_is_by_analogy": true}, {"formula": "TiCo", "space_group": "Pm-3m", "share_of_atoms": 0.25, "formation_energy_eV_per_atom": -0.408, "structure_is_from": "the Materials Project"}], "energy_above_that_mixture_meV_per_atom": 29}, "run_times": {"relaxation_and_ground_state": ["The learned potential PET-OMat, first guess at the structure, which DFT may not use (8 atoms): 8 s on 4 vCPUs (Intel Xeon).", "r²SCAN single point, 2 runs (spin-polarised): 59 s (16 atoms, 144 k-points, light settings) and 2.1 min (8 atoms, 72 k-points) on 4 vCPUs (Intel Xeon).", "r²SCAN single point (16 atoms, 144 k-points, spin-polarised, light settings): 17 s on 16 vCPUs (AMD EPYC).", "r²SCAN relaxation, 3 runs (spin-polarised): from 13 s (8 atoms, 324 k-points, 5 steps) to 41 s (16 atoms, 392 k-points, 9 steps) on 16 vCPUs (AMD EPYC), summing to 73 s.", "r²SCAN single point, 9 runs: from 7 s (8 atoms, 288 k-points, light settings) to 37 s (8 atoms, 864 k-points, spin-polarised) on 4 vCPUs, summing to 2.9 min.", "r²SCAN single point, 3 runs (16 atoms, spin-polarised): from 15 s (392 k-points) to 32 s (144 k-points, light settings) on 16 vCPUs (AMD EPYC), summing to 75 s.", "r²SCAN single point with band energies (16 atoms, 392 k-points, bands at 126 k-points, spin-polarised): 26 s on 16 vCPUs (AMD EPYC).", "Together these used 76 vCPU-minutes."]}}